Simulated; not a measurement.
{"reaction": "As(OH)2 → As(OH) + OH", "what": "Loss of OH from dihydroxoarsenic as a radical, in the gas", "ligands": {"OH": "hydroxo"}, "about": "Each species is calculated as one uncharged molecule in vacuum, in its lowest form found, whatever its form in a real solid, liquid or vapour. Molecules are chosen to fill series, and some have never been made.", "series": ["Loss of OH from M(OH)2 as a radical, in the gas", "Loss of X from AsX2 as a radical, in the gas", "Loss of OH from As(OH)ₙ as a radical, in the gas"], "method": {"program": "The DFT code, in Gaussian basis sets, with all electrons and scalar relativity (X2C).", "structures": "Shapes, conformers and spins were searched with the learned potential OrbMol-v2. The lowest few of each spin were then relaxed in PBE0-D3(BJ), which also gave the harmonic vibrations. That used x2c-TZVPPall on C and H, and the energies' basis on other atoms.", "energies": "Single points on those structures, each with a search for lower electronic states, in x2c-TZVPPall (quadruple zeta from K on) with added diffuse functions, and with no counterpoise correction. Open shells are unrestricted, and so is a singlet where that lowers it. Each species has the spin that is lowest in ωB97M-V, which is the main method. ωB97M(2) is a double hybrid.", "CCSD(T)": "On restricted Hartree–Fock orbitals, in x2c-TZVPPall, plus MP2's change on going to x2c-QZVPPall with added diffuse functions. Hf to Hg instead have cc-pwCVTZ-PP and cc-pwCVQZ-PP, with core potentials. The valence is correlated, with any shells just under it, and the rest is frozen. It isn't extrapolated to a complete basis.", "thermal_terms": "An ideal gas at 1 bar, of rigid rotors with PBE0-D3(BJ)'s unscaled harmonic vibrations. The entropy of modes under about 100 cm⁻¹ is damped by Grimme's formula. Only one conformer counts, so entropies and free energies of floppy molecules are rough. All the methods share these terms, and the spin–orbit shift.", "charges_and_bond_orders": "Intrinsic charges and spin populations come from the DFT code's own form of intrinsic atomic orbitals, and bond orders are Wiberg–Mayer indices in similar orbitals.", "spin_orbit_coupling": "Only degenerate radicals' first-order lowering is counted, from their PBE0 orbitals, or for a free atom from the DFT code's built-in PBE atom."}, "check_against_measurements": "This reaction counts as unchecked, as the check had too few cases like it. On 36 measured main-group bond enthalpies (nearly all to H, halogens or alkyls, and none of them to Ga or In), ωB97M-V is off by a mean of 10 kJ/mol (3.1%), and passes the marks that were set beforehand.", "check_of_the_search": "Of 139 random reactions that were searched again, with 2.5 times the effort and other random starts, 0 of 263 species and 2 of 32 saddles came out over 4 kJ/mol lower. The largest fall in a barrier was 41 kJ/mol (13%). The reaction enthalpies moved by a mean of 0.1 kJ/mol (0.04%). That leaves out 1 whose repeat hadn't ended.", "products_less_reactants": {"enthalpy_at_298_K_kJ_per_mol": {"ωB97M-V": 346.4, "PBE0-D3(BJ)": 339.9, "r²SCAN-D4": 341.8, "ωB97M(2)": 350.9, "CCSD(T)": 339.7}, "agreement": "The 5 values agree on its sign. They span 11 kJ/mol, or 3% of ωB97M-V's.", "its_parts_kJ_per_mol": {"ωB97M-V electronic energy": 357.0, "spin–orbit shift": -0.8, "PBE0-D3(BJ) zero-point energy": -14.2, "heating to 298 K": 4.4}, "PBE0-D3(BJ)_entropy_at_298_K_J_per_mol_K": 129, "ωB97M-V_Gibbs_energy_at_1_bar_kJ_per_mol": {"298 K": 308, "500 K": 281, "700 K": 255}, "D3(BJ)_dispersion's_part_of_PBE0's_value_kJ_per_mol": 3.0}, "the_broken_bond_in_PBE0-D3(BJ)": {"ligand": "OH", "distances_Å": {"As–O": 1.795}, "bond_order": 0.9, "relaxed_force_constant_N_per_m": 350, "ligand's_intrinsic_charge_e": -0.4, "ligand's_Bader_charge_e": -0.6, "electronic_energy_to_part_the_unrelaxed_fragments_kJ_per_mol": 351, "their_relaxation_afterwards_kJ_per_mol": {"the rest": -1, "the ligand": 0}}, "ceilings_on_the_rate": {"method": "A rough ceiling, as no path was searched: the equilibrium constant, times the rate at which the two products would rejoin if every collision of hard spheres 5 Å across did so, and at most kT/h. A barrier to rejoining, a change of spin or the need to line up makes the real rate lower, perhaps by powers of ten. It's the forward rate alone, in the high-pressure limit, so a small molecule at a reactor's pressure can be far slower, and a surface far faster. The rates aren't checked against measurements, and an error of 10 kJ/mol changes one 8-fold at 300 °C. The methods share their entropies, whose error can be tenfold too, and isn't in the spread.", "200 °C": {"log10_of_the_rate_per_s": {"ωB97M-V": -21.4, "PBE0-D3(BJ)": -20.7, "r²SCAN-D4": -20.9, "ωB97M(2)": -21.9, "CCSD(T)": -20.7}, "spread_across_methods_in_powers_of_ten": 1.2, "in_ωB97M-V": {"set_by": "the products' parting", "ΔH_kJ_per_mol": 346, "log10_of_the_prefactor_of_exp(−ΔH/RT)_per_s": 16.8}}, "300 °C": {"log10_of_the_rate_per_s": {"ωB97M-V": -14.8, "PBE0-D3(BJ)": -14.2, "r²SCAN-D4": -14.4, "ωB97M(2)": -15.2, "CCSD(T)": -14.2}, "spread_across_methods_in_powers_of_ten": 1.0, "in_ωB97M-V": {"set_by": "the products' parting", "ΔH_kJ_per_mol": 346, "log10_of_the_prefactor_of_exp(−ΔH/RT)_per_s": 16.7}}, "400 °C": {"log10_of_the_rate_per_s": {"ωB97M-V": -10.1, "PBE0-D3(BJ)": -9.6, "r²SCAN-D4": -9.8, "ωB97M(2)": -10.5, "CCSD(T)": -9.6}, "spread_across_methods_in_powers_of_ten": 0.9, "in_ωB97M-V": {"set_by": "the products' parting", "ΔH_kJ_per_mol": 345, "log10_of_the_prefactor_of_exp(−ΔH/RT)_per_s": 16.6}}}, "species": [{"species": "As(OH)2", "name": "dihydroxoarsenic", "formula": "H2AsO2", "spin": "doublet", "⟨S²⟩_in_ωB97M-V": 0.753, "starts_relaxed": {"by the learned potential": 32, "by DFT, until clearly higher": 4}, "in_PBE0-D3(BJ)": {"bonds_to_the_centre": [{"ligand": "OH", "count": 1, "distances_Å": {"As–O": 1.795}, "bond_order": 0.9, "relaxed_force_constant_N_per_m": 350, "ligand's_intrinsic_charge_e": -0.4}, {"ligand": "OH", "count": 1, "distances_Å": {"As–O": 1.772}, "bond_order": 0.95, "relaxed_force_constant_N_per_m": 359, "ligand's_intrinsic_charge_e": -0.39}], "angles_degrees": {"O–As–O": [95]}, "centre's_charge_e": {"intrinsic": 0.79, "Bader": 1.17}, "centre's_intrinsic_spin_population": 0.85, "dipole_moment_D": 1.95, "highest_filled_level_eV": -5.49, "orbital_gap_eV": 3.43, "zero_point_energy_kJ_per_mol": 69.4, "entropy_at_298_K_J_per_mol_K": 310, "strongest_harmonic_infrared_bands_[cm⁻¹,km/mol]": [[221, 104], [661, 123], [706, 91], [3843, 85], [3885, 99]], "atoms_Å": "As 0.000 0.000 0.000; O 0.165 1.272 1.255; H -0.630 1.342 1.789; O 1.662 -0.591 0.159; H 2.062 -0.205 0.945"}}, {"species": "As(OH)", "name": "hydroxoarsenic", "formula": "HAsO", "spin": "triplet", "⟨S²⟩_in_ωB97M-V": 2.004, "spins_tried": ["singlet", "triplet"], "starts_relaxed": {"by the learned potential": 18, "by DFT, until clearly higher": 6}, "in_PBE0-D3(BJ)": {"bonds_to_the_centre": [{"ligand": "OH", "count": 1, "distances_Å": {"As–O": 1.782}, "bond_order": 1.03, "relaxed_force_constant_N_per_m": 373, "ligand's_intrinsic_charge_e": -0.36}], "centre's_charge_e": {"intrinsic": 0.36, "Bader": 0.57}, "centre's_intrinsic_spin_population": 1.86, "dipole_moment_D": 1.33, "highest_filled_level_eV": -6.06, "orbital_gap_eV": 3.55, "zero_point_energy_kJ_per_mol": 32.6, "entropy_at_298_K_J_per_mol_K": 255, "strongest_harmonic_infrared_bands_[cm⁻¹,km/mol]": [[690, 116], [894, 58], [3872, 110]], "atoms_Å": "As 0.000 0.000 0.000; O -0.796 0.272 -1.571; H -0.314 0.895 -2.120"}}, {"species": "OH", "name": "hydroxyl radical", "formula": "HO", "smiles": "[OH]", "spin": "doublet", "⟨S²⟩_in_ωB97M-V": 0.753}], "run_times": ["search over shapes, conformers and spins, with the learned potential OrbMol-v2, 3 runs (2 to 5 atoms): 14 to 25 s each on 4 vCPUs (AMD EPYC, Intel Xeon).", "PBE0-D3(BJ) relaxations and vibrations, in the DFT code, 3 runs (2 to 5 atoms): 5 to 179 s each on 4 vCPUs (AMD EPYC).", "single points in four functionals, with PBE0's charges and bond orders, in the DFT code, 3 runs (2 to 5 atoms): 8 to 42 s each on 4 vCPUs (AMD EPYC).", "CCSD(T) in a triple-zeta basis, and MP2 in a quadruple-zeta one, in the DFT code (5 atoms): 31 s on 8 vCPUs (AMD EPYC).", "CCSD(T) in a triple-zeta basis, and MP2 in a quadruple-zeta one, in the DFT code, 2 runs (2 to 3 atoms): 3 to 11 s each on 4 vCPUs (AMD EPYC).", "PBE0-D3(BJ) single points of the two unrelaxed fragments, in the DFT code (3 atoms): 6 s on 4 vCPUs (AMD EPYC)."]}